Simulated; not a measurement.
{"property": "adsorption energy", "adsorbate": "CF4", "adsorbate_name": "carbon tetrafluoride", "adsorbate_formula": "CF4", "surface": "bare MgO(100)", "series": ["Adsorption of the fluoromethanes on bare MgO(100), changing the number of F", "Adsorption of the fluorocarbons on bare MgO(100), changing the carbon frame", "Adsorption of compounds of C on bare MgO(100), changing the ligands", "Adsorption of CF4 on bare oxides, changing the oxide"], "definition": "The energy of the slab with one adsorbate, less those of the relaxed clean slab and the free adsorbate, so that a negative one means binding. It has no zero-point, thermal or spin–orbit term.", "method": "Plane-wave PAW DFT, with a dipole correction and Gaussian smearing of 0.01 eV, extrapolated to none. r²SCAN+rVV10 relaxed the slabs at a cutoff of 570 eV with the Γ point. rev-vdW-DF2, RPBE-D3, HSE06-D3 and ωB97M-V are self-consistent single points on those structures, at 510 eV (570 for ωB97M-V). D3 is the dftd3 library's, with zero damping for RPBE and Becke–Johnson damping for HSE06. The free adsorbate is in a box, at Γ. The DFT code's cutoffs are the middle of a smooth edge, and its single points have its search for lower electronic states. The slab's runs have no spin, and that with the adsorbate was tested for a magnetic state.", "slab": "The slab was cut from the bulk crystal, with 3 planes, of which the lowest is held. Its back is bare and relaxed. Its cell has 48 Mg and 48 O, and one adsorbate on one side, which is 0.71 per nm².", "search": "The learned potential PET-MAD with D3 and another learned potential proposed poses from 208 starts and 48 further moves. DFT took a few steps in 10 trials, and went on to relax 4. The search was for the whole molecule, and didn't look for its reactions, whose products may lie much lower. Starts were put in contact, so a barrier may lie between the gas and a structure here.", "known_errors": "Against 25 measured energies of small molecules on bare MgO, TiO₂ and ZnO, r²SCAN+rVV10 passed our check. It missed them by 0.12 eV on average (20% of their mean), always binding too strongly, and changes between like cases by 0.08 eV (23%). The other methods' errors in the energies were 9% in rev-vdW-DF2, 17% in RPBE-D3, 24% in HSE06-D3 and 19% in ωB97M-V. None of those adsorbates had F, so this case counts as unchecked. In 76 adsorptions of molecules on silicon and, less often, its oxide and nitride, mostly weak ones, the mean differences from our values corrected to CCSD(T) were 8% (0.05 eV) for r²SCAN+rVV10, 10% for rev-vdW-DF2, 12% for ωB97M-V, 15% for RPBE-D3 and 17% for HSE06-D3. In 70 random cases, two searches that were at least as thorough as this one differed by over 0.05 eV in five (by up to 1.2 eV, or about 50%), and in a sixth only one of them found a minimum with the molecule whole. So a lower structure is missed in a few per cent or more. In 25 cases, 1.3 to 2 times the area moved the energy by 0.02 eV on average (1%), and 0.19 at most. In 27 cases on nine crystalline faces, a slab half as thick again moved it by 0.01 eV on average (1%) and 0.08 at most, but on rutile TiO₂(110) the thickness moved it by up to 0.3 eV (12%).", "adsorption_energy_eV": {"r²SCAN+rVV10": -0.28, "rev-vdW-DF2": -0.15, "RPBE-D3": -0.14, "HSE06-D3": -0.23, "ωB97M-V": -0.26}, "agreement": "The 5 functionals agree on the sign. They span 0.14 eV, or 50% of r²SCAN+rVV10's value.", "in_r²SCAN+rVV10": {"geometry": {"about": "A bond here is a distance within 0.4 Å of the sum of two covalent radii, or 0.3 Å with H, and a partial one within about 0.7 Å.", "binding": "Its F is near enough to the surface's Mg for a long or partial bond.", "bonds_to_the_surface": {"adsorbate F (which had bonds to 1 C) to surface Mg (which had bonds to 5 O)": {"ang": [2.63], "bond_index_ICOBI": [0.03]}}, "height_of_its_lowest_F_over_the_outermost_Mg_and_O_ang": 2.59, "its_most_changed_bonds_free_and_adsorbed_ang": {"C–F": [[1.324, 1.318], [1.324, 1.33], [1.324, 1.329], [1.324, 1.321]]}, "largest_move_in_the_slab_but_for_H_ang": {"O": 0.01}, "shortest_distance_to_its_periodic_images_ang": 9.69}, "parts_of_the_energy_eV": {"straining_the_slab": 0.0, "straining_the_adsorbate": 0.0, "joining_the_two_in_those_shapes": -0.28}, "rVV10's_term_within_the_whole_eV": -0.16, "bader_charges_e": {"net_on_the_adsorbate's_atoms": -0.05, "at_its_closest_bonds_before_and_after": {"adsorbate F (which had bonds to 1 C)": [-0.66, -0.69], "surface Mg (which had bonds to 5 O)": [1.74, 1.75]}}, "dipole_of_the_free_adsorbate_debye": 0.0, "shift_of_the_vacuum_level_on_adsorption_eV": -0.1, "vibrations": {"about": "Harmonic and unscaled. The slab is fixed. Modes against the surface are rough, and those under 100 cm⁻¹ aren't listed.", "free_per_cm": [1242, 1238, 1238, 901, 623, 623, 623, 429, 429], "adsorbed_per_cm": [1247, 1228, 1202, 897, 623, 619, 617, 432, 430], "change_of_zero_point_energy_on_adsorption_eV": 0.01}, "structure": {"about": "In Å, from the slab's nearest atom, with z along the outward normal.", "cell_ang": [[11.866, 0.0, 0.0], [0.0, 11.866, 0.0], [0.0, 0.0, 21.0]], "adsorbate": ["C 1.47 0.63 3.19", "F 1.46 1.95 3.11", "F 0.38 0.14 2.60", "F 2.56 0.15 2.61", "F 1.46 0.27 4.46"], "nearest_atoms_of_the_slab": ["Mg 0.00 0.00 0.00", "Mg 2.97 0.00 0.00", "O 1.48 1.49 0.03", "O 1.48 -1.48 0.03", "O -1.48 1.49 0.04", "O 4.45 1.49 0.04", "O -1.48 -1.48 0.04", "O 4.45 -1.48 0.04", "Mg 0.00 2.97 -0.01", "Mg 2.97 2.97 -0.01"]}}, "orbital_levels_from_the_vacuum_eV": {"about": "A thin slab's edges differ from a thick crystal's, and may be those of either face. An empty level within 1.2 eV of the vacuum is left out.", "r²SCAN+rVV10": {"clean_slab_over_the_whole_zone": {"highest_filled": -5.45, "lowest_empty": -1.36}, "free_adsorbate": {"highest_filled": -10.92}, "with_the_adsorbate_on_the_mesh": {"highest_filled": -5.35, "lowest_empty": -1.25, "shares_of_those_on_the_adsorbate": [0.0, 0.07]}}, "HSE06": {"clean_slab_over_the_whole_zone": {"highest_filled": -6.1, "lowest_empty": -1.22}, "free_adsorbate": {"highest_filled": -12.25}, "with_the_adsorbate_on_the_mesh": {"highest_filled": -6.01, "shares_of_those_on_the_adsorbate": [0.0]}}}, "runs_below": "They are those on the slab with its adsorbate, and any that ran out of memory. The references' had like inputs, and are left out with their warnings. The first steps were stopped after six on purpose, which the DFT code can call a failure.", "run_times": ["relaxations with a learned potential, and not DFT (101 atoms): 21 s on one shared H100.", "search for poses with the learned potential PET-MAD-S 1.6.0 and D3 (101 atoms): 1,151 s on 16 vCPUs (AMD EPYC).", "r²SCAN+rVV10 first steps from several poses in the DFT code, 3 runs (101 atoms): 229 to 270 s each on 8 vCPUs (AMD EPYC, Intel Xeon).", "r²SCAN+rVV10 relaxation, 4 runs (101 atoms): 25 to 85 s each on 8 vCPUs (AMD EPYC, Intel Xeon).", "r²SCAN+rVV10 forces at displaced structures, for vibrations, in the DFT code (101 atoms): 690 s on 8 vCPUs (AMD EPYC).", "r²SCAN+rVV10 single point, 2 runs (101 atoms): 158 to 207 s each on 8 vCPUs (Intel Xeon).", "rev-vdW-DF2 and RPBE single points (101 atoms): 30 s on 8 vCPUs (AMD EPYC).", "HSE06 single point (101 atoms): 303 s on 8 vCPUs (Intel Xeon).", "ωB97M-V single point (101 atoms): 1,558 s on 8 vCPUs (Intel Xeon)."]}